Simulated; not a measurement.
{"material": "amorphous Si₇₂Al₂₈ oxynitride with 51% N", "nominal_atomic_percent": {"Al": 11.28, "N": 30.45, "O": 29.26, "Si": 29.01}, "how_its_cells_were_made": "The learned potential PET-MAD-S 1.6 cooled 6 melts of about 101 atoms (starting temperature 3700 to 4100 K) at 82 to 89 K/ps, with its pressure corrected to DFT's, to 45% of their starting temperature, and then to 300 K in a few ps. VASP, in r²SCAN+rVV10 without spin, then relaxed each glass's atoms and volume at 0 K. Springs kept the hot anions from pairing. So fast a quench leaves more disorder than a real glass has, and the composition may really crystallise or unmix.", "cell": "Number 4 of 6. One cell's values scatter about the glass's.", "atoms_in_the_cell": {"Al": 12, "N": 32, "O": 30, "Si": 30}, "structure": {"method": "A learned potential's quench, last relaxed in r²SCAN+rVV10 by our DFT code.", "cubic_cell_side_angstrom": 10.588, "positions_angstrom": {"Al": [[0.58, 0.53, 4.97], [8.45, 0.09, 2.91], [0.62, 4.95, 7.81], [4.77, 8.2, 6.8], [0.83, 5.58, 5.39], [9.36, 7.81, 3.11], [8.66, 4.99, 6.93], [4.9, 2.33, 0.18], [1.76, 9.51, 7.42], [6.71, 10.48, 9.89], [1.28, 9.72, 1.95], [6.05, 5.38, 5.48]], "N": [[9.47, 0.11, 4.37], [8.08, 2.62, 4.47], [2.71, 8.78, 9.91], [4.3, 7.15, 8.22], [10.3, 1.7, 6.17], [4.2, 1.75, 7.7], [3.95, 6.36, 2.29], [1.71, 4.82, 1.44], [7.67, 6.1, 5.92], [2.98, 5.95, 10.28], [1.77, 0.7, 7.71], [2.29, 2.52, 2.44], [4.83, 0.26, 10.19], [6.68, 10.37, 3.26], [3.96, 4.25, 7.96], [2.46, 1.42, 5.17], [8.54, 5.56, 10.4], [0.41, 6.99, 10.28], [6.29, 3.7, 6.52], [7.62, 4.12, 2.09], [0.26, 9.56, 0.42], [6.26, 10.07, 8.18], [8.49, 8.73, 6.83], [5.15, 8.12, 3.34], [8.39, 0.2, 10.48], [5.76, 4.26, 4.01], [3.71, 9.81, 7.13], [5.64, 2.13, 1.94], [1.93, 5.89, 6.92], [4.88, 8.21, 0.39], [10.23, 7.15, 5.0], [3.05, 2.61, 10.23]], "O": [[9.63, 6.22, 8.1], [1.44, 3.16, 7.91], [10.05, 1.47, 8.87], [6.01, 9.07, 5.73], [4.8, 4.29, 1.14], [1.38, 0.26, 3.3], [1.61, 4.71, 4.12], [2.56, 0.27, 0.94], [8.63, 8.19, 9.98], [10.28, 4.61, 6.31], [8.78, 1.57, 2.08], [2.43, 7.65, 4.41], [0.32, 4.52, 9.63], [0.59, 8.69, 8.33], [5.49, 1.68, 4.7], [4.61, 6.38, 5.98], [4.01, 0.38, 3.14], [0.46, 1.73, 0.59], [0.43, 8.55, 3.08], [8.67, 3.82, 8.21], [7.6, 0.77, 6.35], [8.74, 9.12, 1.96], [2.86, 8.81, 2.04], [8.87, 2.92, 0.03], [10.23, 3.58, 2.85], [1.15, 9.46, 5.68], [9.26, 6.35, 2.26], [7.87, 8.1, 4.18], [5.89, 2.81, 9.33], [6.74, 6.57, 1.57]], "Si": [[1.02, 8.56, 9.87], [5.36, 7.3, 1.79], [9.58, 1.48, 10.44], [0.89, 8.24, 4.63], [7.31, 9.84, 6.84], [0.45, 1.73, 7.64], [4.69, 0.11, 8.37], [3.4, 5.22, 1.2], [9.13, 4.16, 9.69], [2.97, 2.96, 8.57], [2.05, 1.87, 0.81], [3.07, 0.9, 6.61], [3.47, 7.73, 3.16], [8.59, 7.52, 5.74], [3.7, 9.63, 0.46], [5.36, 3.22, 7.83], [1.29, 5.6, 0.0], [8.71, 2.99, 2.87], [9.18, 9.37, 0.39], [2.69, 1.25, 3.54], [3.58, 5.83, 7.3], [3.79, 7.41, 9.79], [1.24, 3.89, 2.81], [6.44, 2.98, 4.97], [8.84, 1.31, 5.39], [5.93, 3.79, 2.38], [9.4, 6.82, 9.6], [8.08, 5.62, 1.47], [5.51, 1.0, 3.2], [6.41, 8.95, 4.09]]}}, "density": {"method": "The volume that VASP's r²SCAN+rVV10 gave after the learned potential's quench.", "known_error": "It was 4% from the measured density (root mean square) in 45 oxide glasses and dense films.", "g_per_cm3": 2.93}, "thermal_conductivity": {"method": "Calculated by the harmonic theory of Allen and Feldman, in r²SCAN+rVV10 without spin, by our plane-wave PAW DFT code. That relaxed the cell's atoms again at its volume, to 0.003 eV/Å, and found its force constants by perturbation theory, at 500 eV and Γ. They were interpolated to 4×4×4 wavevectors, with the long-ranged forces of the Born charges. A mode's diffusivity sums its couplings to the others by the heat flux, and we gave that sum's delta function a Gaussian's standard deviation of 1.6 meV, which is four spacings of the lower half of the modes. The modes have Bose–Einstein statistics, and the structure is frozen at every temperature. Anharmonicity, the long free paths of sound waves, any electrons' heat and a film's interfaces are left out.", "known_error": "It usually reads low, and it failed its check on films. For about 55 bulk oxide glasses at room temperature, it gave a median 0.8 of the measured value, and 0.65 to 1.1 for eight in ten. About a quarter of those were measured as diffusivities, which we multiplied by our own heat capacities. For 19 oxide and nitride films the median was 0.8 too, but that range was 0.5 to 1.6, and it predicted the changes between one laboratory's films no better than assuming none. In–Zn and In–Ga–Zn oxides read 0.45 to 0.75, and no oxide of Hf or Zr could be checked. Other temperatures are nearly unchecked, and the cold values can be much lower still, as Si₃N₄'s was at 100 K.", "cautions": ["Some of these results are doubtful; see the notes after them."], "at_300_k_w_per_m_k": 1.22, "along_x_y_and_z_at_300_k_w_per_m_k": [1.28, 1.15, 1.23], "by_temperature_w_per_m_k": {"100 K": 0.462, "150 K": 0.735, "200 K": 0.945, "250 K": 1.1, "300 K": 1.22, "400 K": 1.38, "500 K": 1.48, "600 K": 1.54}, "notes_on_the_results": {"cautions": ["In this cell, halving or doubling the Gaussian changes the value at 100 K by 10%."]}}, "dielectric_response": {"method": "Perturbation theory in r²SCAN+rVV10 by our DFT code, on a shifted 2×2×2 mesh, with the ions' part from the harmonic modes at Γ. One soft mode can dominate that part in a cell.", "known_error": "These weren't themselves checked against measurements. In 356 oxide cells both constants were a median 2% above those of a method in VASP, whose static constant erred by about 25% against measured oxides. That one was 1.6 to 1.8 times too high for five of nine films with much La or Zr, and only 0.4 to 0.6 of the four highest measured constants, those of Nb₂O₅, SrTa₂O₆, LaLuO₃ and a bismuth borate.", "electronic_dielectric_constant": 3.36, "static_dielectric_constant": 8.13, "mean_born_charges_e": {"Al": 2.81, "N": -2.26, "O": -1.95, "Si": 3.23}}, "run_times": ["r²SCAN+rVV10 relaxation, perturbation theory with a field and Allen–Feldman sums in our DFT code (104 atoms): 361 s on 16 vCPUs (AMD EPYC)."]}